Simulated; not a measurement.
{"material": "amorphous In₄₃Ga₄₀Zn₁₇ oxide", "family": "amorphous oxide semiconductors", "design": {"base": "In", "second": "Ga", "second_percent": 40, "third": "Zn", "third_percent": 17, "fourth": null, "fourth_percent": 0}, "nominal_atomic_percent": {"Ga": 16.56, "In": 17.81, "O": 58.59, "Zn": 7.04}, "method": "One cell of this glass, which learned potentials quenched from the melt and DFT then relaxed. One cell's values scatter about the glass's. Springs kept the hot anions from pairing. So fast a quench leaves more disorder than a real glass has, and the composition may really crystallise or unmix. VASP then calculated the cells in r²SCAN+rVV10 at one k-point, without spin. A cell counts as relaxed if no force is over 0.15 eV/Å. A learned potential proposes how the ions follow a strain or a field, and directions in which it slides are pinned. That can leave one cell's modulus a fifth too high. The moduli are Voigt's averages, an upper bound. Neighbours are counted within 1.32 times the cation's usual distance to its three nearest anions, and their means are over the cations. The mean bond length averages each kind of bond's median. The formation energy is from the elements' crystals and molecules, whose runs had their own cutoff and k-meshes, with no correction. The electrons' responses are plain r²SCAN's. The spectrum is of independent electrons on a finer mesh, with the empty bands raised by HSE06's shift. Tauc's line is fitted where α is 30,000 to 200,000 per cm, and no gap is given where it ends well below the cells' lowest transitions. The index is at 633 nm, from ε∞ in a finite field, with that spectrum's dispersion.", "check_against_measurements": {"summary": "Against measurements on dense films and bulk glasses of oxides and oxynitrides, this method's mean error, and its root-mean-square error in a change, were: density 1% low and 5% (45 cases); Young's modulus 18% low and 21% (29 cases); index 1% high and 3% (34 cases); dielectric constant κ 3% low and 37% (76 cases); Tauc gap 13% low and 23% (31 cases, and 1 with no value). Over amorphous materials of all sorts, they were 1% high and 2% for 50 bond lengths, and 1% high and 13% for 53 coordination numbers. No formation energy or thermal conductivity was compared.", "properties": {"density": {"bar": "met", "least_change_taken_as_resolved": "12%"}, "Young's modulus": {"bar": "missed, with an error in a change of 21% (23% among films), against a bar of 11% and 64% for predicting no change", "least_change_taken_as_resolved": "26%"}, "refractive index": {"bar": "missed, with an error in a change of 4.1% among films, against a bar of 3.5% and 19% for predicting no change", "least_change_taken_as_resolved": "7%"}, "dielectric constant κ": {"bar": "missed, with an error in a change of 37% (45% among films), against a bar of 15% and 90% for predicting no change", "least_change_taken_as_resolved": "57%"}, "mean bond length": {"bar": "missed, with an error in a change of 2.7% among films, against a bar of 2% and 22% for predicting no change", "least_change_taken_as_resolved": "4%"}, "mean coordination number": {"bar": "missed, with an error in a change of 13% (15% among films), against a bar of 10% and 69% for predicting no change", "least_change_taken_as_resolved": "17%"}}}, "atoms_in_the_cell": {"Ga": 17, "In": 17, "O": 58, "Zn": 7}, "density_g_per_cm3": 6.163, "youngs_modulus_gpa": 108.202, "mean_coordination": 5.049, "mean_bond_length_angstrom": 2.039, "formation_energy_ev_per_atom": -1.844, "bulk_modulus_gpa": 111.788, "shear_modulus_gpa": 40.414, "failures": [], "structure_from_the_learned_potential": {"cubic_cell_side_angstrom": 10.713, "positions_angstrom": {"Ga": [[3.594, 9.318, 10.43], [5.346, 1.81, 6.507], [8.903, 8.741, 10.542], [10.147, 9.206, 7.959], [7.827, 5.947, 5.279], [2.024, 9.001, 2.492], [4.489, 5.777, 0.523], [0.516, 2.243, 7.635], [7.91, 9.221, 4.803], [1.023, 1.947, 2.38], [2.452, 1.829, 4.841], [5.305, 9.203, 6.768], [6.376, 9.844, 1.552], [4.839, 4.494, 4.487], [9.393, 4.123, 2.134], [3.932, 2.155, 9.428], [7.511, 6.765, 1.624]], "In": [[0.803, 6.344, 7.406], [1.987, 5.218, 3.118], [8.177, 0.866, 7.027], [5.231, 7.3, 3.428], [1.08, 0.634, 10.349], [2.27, 10.244, 7.549], [2.806, 4.132, 6.771], [1.602, 4.104, 10.358], [4.032, 2.443, 1.829], [3.808, 6.907, 8.578], [1.288, 7.326, 0.001], [9.115, 5.415, 9.953], [6.984, 1.839, 3.585], [2.338, 7.81, 5.211], [10.243, 7.348, 3.31], [6.188, 4.394, 8.06], [6.346, 0.542, 9.628]], "O": [[9.531, 8.509, 1.676], [2.712, 1.287, 3.035], [5.037, 5.416, 9.481], [3.611, 7.41, 0.246], [3.08, 0.507, 9.331], [0.804, 8.447, 6.91], [0.534, 1.602, 4.294], [6.016, 0.059, 7.436], [3.729, 6.003, 4.01], [0.74, 4.16, 7.126], [0.849, 9.214, 3.93], [2.763, 3.684, 4.658], [9.686, 2.239, 6.634], [6.27, 5.737, 4.384], [7.106, 5.975, 7.009], [0.918, 6.381, 4.623], [6.986, 1.919, 5.669], [0.495, 3.785, 2.586], [8.153, 3.958, 8.646], [8.642, 7.563, 4.748], [0.224, 2.566, 9.463], [8.465, 10.643, 3.744], [2.764, 8.71, 8.916], [3.525, 9.29, 6.168], [5.526, 7.998, 8.077], [5.824, 6.017, 1.711], [9.165, 9.945, 6.171], [10.605, 0.901, 1.354], [4.905, 3.853, 6.301], [8.198, 1.081, 9.048], [8.613, 3.814, 0.533], [7.864, 10.26, 0.54], [10.659, 8.696, 9.852], [5.322, 9.784, 0.018], [2.124, 2.277, 0.697], [6.799, 8.322, 2.483], [2.921, 3.494, 8.805], [9.614, 6.28, 8.112], [1.935, 6.008, 9.212], [1.444, 7.231, 2.114], [4.185, 1.126, 5.29], [5.343, 3.183, 3.276], [0.16, 5.476, 0.348], [2.885, 6.294, 6.729], [3.621, 8.78, 3.451], [7.928, 7.073, 10.548], [9.162, 4.73, 5.289], [3.217, 4.614, 1.279], [8.418, 9.003, 8.645], [8.738, 2.756, 3.189], [0.366, 0.161, 8.306], [5.465, 2.342, 8.304], [5.713, 0.404, 2.694], [2.173, 9.777, 0.849], [5.107, 1.971, 0.123], [8.856, 5.866, 2.517], [2.036, 1.609, 6.714], [6.074, 9.052, 5.066]], "Zn": [[9.307, 4.406, 7.151], [4.541, 10.372, 4.124], [8.977, 2.531, 9.905], [7.438, 7.445, 8.165], [9.296, 10.418, 2.004], [10.39, 10.624, 4.701], [9.853, 2.984, 4.784]]}}, "structure_relaxed_by_dft": {"cubic_cell_side_angstrom": 10.681, "positions_angstrom": {"Ga": [[3.57, 9.295, 10.373], [5.334, 1.815, 6.495], [8.868, 8.738, 10.502], [10.103, 9.181, 7.914], [7.816, 5.928, 5.267], [2.015, 8.991, 2.484], [4.468, 5.759, 0.537], [0.502, 2.22, 7.618], [7.882, 9.196, 4.787], [1.028, 1.929, 2.363], [2.448, 1.812, 4.819], [5.288, 9.164, 6.76], [6.347, 9.818, 1.562], [4.819, 4.484, 4.473], [9.372, 4.129, 2.114], [3.929, 2.14, 9.418], [7.506, 6.757, 1.62]], "In": [[0.778, 6.322, 7.301], [1.98, 5.202, 3.113], [8.149, 0.866, 7.015], [5.234, 7.293, 3.432], [1.062, 0.619, 10.308], [2.259, 10.205, 7.506], [2.801, 4.098, 6.758], [1.595, 4.101, 10.333], [4.041, 2.397, 1.834], [3.773, 6.866, 8.558], [1.255, 7.311, 0.002], [9.091, 5.402, 9.896], [6.976, 1.844, 3.567], [2.38, 7.76, 5.172], [10.222, 7.336, 3.322], [6.169, 4.381, 8.047], [6.342, 0.512, 9.603]], "O": [[9.511, 8.482, 1.667], [2.718, 1.227, 3.018], [5.013, 5.383, 9.464], [3.565, 7.379, 0.237], [3.089, 0.48, 9.298], [0.809, 8.438, 6.865], [0.546, 1.589, 4.278], [6.002, 0.058, 7.421], [3.706, 6.017, 4.012], [0.728, 4.142, 7.09], [0.841, 9.192, 3.926], [2.767, 3.671, 4.623], [9.654, 2.224, 6.59], [6.255, 5.72, 4.372], [7.061, 5.955, 6.988], [0.91, 6.353, 4.656], [6.973, 1.927, 5.647], [0.505, 3.768, 2.579], [8.134, 3.934, 8.608], [8.64, 7.546, 4.762], [0.219, 2.576, 9.45], [8.435, 10.63, 3.742], [2.734, 8.669, 8.861], [3.52, 9.262, 6.129], [5.495, 7.962, 8.079], [5.808, 6.027, 1.714], [9.143, 9.915, 6.165], [10.551, 0.915, 1.331], [4.894, 3.842, 6.286], [8.194, 1.065, 9.034], [8.536, 3.832, 0.533], [7.836, 10.248, 0.545], [10.631, 8.716, 9.817], [5.306, 9.724, 0.021], [2.136, 2.252, 0.685], [6.816, 8.315, 2.507], [2.908, 3.476, 8.786], [9.571, 6.296, 8.068], [1.873, 5.989, 9.162], [1.436, 7.201, 2.125], [4.173, 1.122, 5.286], [5.342, 3.185, 3.252], [0.136, 5.452, 0.372], [2.897, 6.259, 6.701], [3.624, 8.756, 3.417], [7.901, 7.059, 10.497], [9.161, 4.72, 5.264], [3.2, 4.59, 1.292], [8.366, 8.997, 8.614], [8.729, 2.744, 3.161], [0.36, 0.185, 8.262], [5.465, 2.339, 8.295], [5.681, 0.425, 2.687], [2.139, 9.747, 0.829], [5.124, 1.946, 0.137], [8.832, 5.861, 2.545], [2.044, 1.614, 6.699], [6.047, 9.003, 5.05]], "Zn": [[9.282, 4.354, 7.12], [4.519, 10.344, 4.118], [8.938, 2.523, 9.907], [7.408, 7.409, 8.166], [9.271, 10.394, 2.008], [10.359, 10.594, 4.711], [9.847, 2.979, 4.749]]}}, "run_times": ["melt and quench on the learned potential PET-MAD-S 1.6 (with VASP's single points, to correct its pressure), 6 runs (99 atoms): 2,188 to 5,409 s each on 16 vCPUs (AMD EPYC, Intel Xeon).", "r²SCAN+rVV10 relaxation in VASP, 6 runs (99 atoms): 726 to 9,168 s each on 16 vCPUs (AMD EPYC, Intel Xeon).", "r²SCAN response to a field in VASP, 4 runs (99 atoms): 2,358 to 4,473 s each on 16 vCPUs (AMD EPYC).", "r²SCAN+rVV10 force constants in VASP, 4 runs (99 atoms): 1,642 to 2,764 s each on 16 vCPUs (AMD EPYC).", "r²SCAN+rVV10 elastic constants in VASP, 6 runs (99 atoms): 2,700 to 8,754 s each on 16 vCPUs (AMD EPYC).", "HSE06 levels in VASP, 4 runs (99 atoms): 259 to 544 s each on 16 vCPUs (AMD EPYC, Intel Xeon).", "r²SCAN optical spectrum in VASP, 4 runs (99 atoms): 2,181 to 2,879 s each on 16 vCPUs (AMD EPYC)."]}